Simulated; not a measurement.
{"formula": "BaZrO3", "space_group": "Imma", "property": "Bader charges", "method": {"name": "r²SCAN, with Bader's analysis of the density", "program": "our DFT code", "known_error": "In our tests on over 100 crystals, our DFT code's and VASP's mean charges of an element differed by 0.01 e in the median, and by about 0.3 e at most, in perchlorates, where our DFT code's match a calculation with all the electrons."}, "notes": ["A Bader charge is not an oxidation state: in a salt it's usually smaller, and in an alloy it also counts how the atoms share the space.", "Our own script averages the atoms' charges, and gives any maximum of the density on a bond between two like atoms of a non-metal or metalloid to those atoms.", "The remaining notes are on the crystal's structure and ground state.", "The gap in r²SCAN is typically 20 to 30% too narrow, by our tests."], "values": {"mean_charges_e": {"Ba": 1.58, "Zr": 2.64, "O": -1.41}, "mean_basin_volumes_Å3": {"Ba": 22.6, "Zr": 9.9, "O": 14.0}}, "structure": {"cell": {"a": 5.946, "b": 8.408, "c": 5.947}, "sites": [["Ba", "4e", 0, 0.25, 0.5], ["Zr", "4a", 0, 0, 0], ["O", "4e", 0, 0.25, 0.0098], ["O", "8g", 0.25, 0.5049, 0.25]], "relaxed_in": "r²SCAN", "starting_structure": "a calculated one from the Open Quantum Materials Database"}, "ground_state": {"method": "r²SCAN", "program": "our DFT code", "energy_above_hull_meV_per_atom": 0, "magnetic_order": "none"}, "notes_on_the_results": {"notes": ["The remaining notes are on the crystal's structure and ground state.", "The crystal's relaxation began in space group Pnma with 20 atoms in the primitive cell, and ended within 0.03 Å of the higher symmetry of space group Imma."]}, "run_times": {"this_property": ["Our DFT code, r²SCAN single point with Bader charges (10 atoms, 300 k-points): 14 s on 4 vCPUs (AMD EPYC)."]}}